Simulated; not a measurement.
{"formula": "Ba2CaSb2", "space_group": "Ibam", "property": "refractive index and optical absorption", "method": {"name": "r²SCAN+rVV10 by independent particles, moved to HSE06's gap, without excitons, local fields, phonons or spin–orbit coupling", "program": "dft", "known_error": "In our tests on 54 crystals with direct gaps over 1.2 eV, it missed the refractive index measured below the gap by 3% on average, while Abbe numbers were about a quarter too high, and absorption near the edge was often only half the measured."}, "notes": ["If p, d or f levels of Sb form a band edge, spin–orbit coupling mixes them, which can shrink the spread between polarisations.", "The onsets share the error of HSE06's gap. In our tests on 150 semiconductors to which it gave 1 to 4 eV, HSE06 missed the measured gap by 0.3 eV on average, and was up to about 1 eV too narrow in ionic ones.", "Coordinates of k are in the reciprocal axes of the conventional cell.", "The remaining notes are on the crystal's structure and ground state.", "Without spin–orbit coupling, a narrow gap in r²SCAN+rVV10 of a compound of Sb, Te, Hg or Tl can be too wide as well as too narrow."], "caution": "Some of these results are doubtful; see the notes after them.", "structure": {"cell": {"a": 8.296, "b": 13.896, "c": 7.213}, "sites": [["Ba", "8j", 0.1546, 0.3558, 0], ["Ca", "4a", 0, 0, 0.25], ["Sb", "8j", 0.2383, 0.112, 0]], "relaxed_in": "r²SCAN+rVV10", "starting_structure": "a calculated one from the Open Quantum Materials Database"}, "values": {"refractive_index_at_long_wavelengths": 2.81, "electronic_permittivity": 7.89, "refractive_index_at_589_nm": 3.46, "refractive_index_at_589_nm_by_polarisation": {"along a": 3.69, "along b": 3.27, "along c": 3.41}, "birefringence_at_long_wavelengths": 0.099, "birefringence_at_589_nm": 0.423, "abbe_number": null, "onset_of_direct_absorption_at_1_per_μm_eV": 1.24, "onset_above_band_gap_eV": 0.08, "onset_of_direct_absorption_at_10_per_μm_eV": 2.21, "direct_absorption_at_589_nm_per_μm": 8.0, "efficiency_of_an_ideal_solar_cell_0.5_μm_thick_by_direct_absorption_percent": 29.7}, "ground_state": {"method": "r²SCAN+rVV10", "program": "dft", "energy_above_hull_meV_per_atom": 30, "magnetic_order": "none"}, "notes_on_the_results": {"notes": ["Every transition is moved up by 0.27 eV, which makes the least direct gap 1.16 eV, as in HSE06. That is also its band gap.", "The transition across r²SCAN+rVV10's least direct gap, at the zone-boundary point k = (0, 1, 0), is allowed: its Kane energy 2|p|²/m is 1.29 eV, as a mean over polarisations (0.00 along a, 0.00 along b and 3.9 along c).", "Some polarisation reaches 1 per μm at 1.17 eV, and at 1.81 eV all of them do, a spread of 0.64 eV. By axis, it is first reached at 1.81 eV along a, 1.58 eV along b and 1.17 eV along c.", "Up to 8 eV, the mean ε₂, smoothed by 0.1 eV, has peaks of 10 at 3.1 eV and 11 at 4.4 eV.", "Light of 589 nm lies above the direct gap, so the index there is the real part of a complex one, which we haven't tested and which can change fast with the wavelength. The mean index rises by 0.2614 from 656 to 486 nm, for an Abbe number of 9.4, which doesn't count, since the crystal absorbs at or near those wavelengths.", "Sunlight (AM1.5G) offers 41.7 mA/cm² above the band gap of 1.16 eV, of which a film 500 nm thick on a mirror, with no reflection at its front, absorbs 37.2. With only the radiative loss of a perfect absorber with that gap, a film's efficiency would be 29.7%.", "Spin–orbit coupling, which is left out, narrows the least direct gap by 0.06 eV, and may move the onsets by as much.", "The remaining notes are on the crystal's structure and ground state.", "Another structure of this formula, one from Alexandria in space group P2_1/c, lies 16 meV per atom below the crystal."]}, "run_times": {"this_property": ["HSE06 single point (10 atoms, 32 k-points): 14 s on 16 vCPUs (AMD EPYC).", "r²SCAN+rVV10 single point with independent-particle optics (10 atoms, 48 k-points, 160 bands, k·p interpolation between the k-points): 81 s on 4 vCPUs (AMD EPYC).", "r²SCAN+rVV10 single point with independent-particle optics (10 atoms, 48 k-points, 1 k-point for the optics, 49 empty bands): 39 s on 4 vCPUs (AMD EPYC).", "Together these used 12 vCPU-minutes."]}}